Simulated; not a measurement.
{"material": "amorphous Fe₆₄Si₂₀B₁₆", "nominal_atomic_percent": {"B": 16.0, "Fe": 64.0, "Si": 20.0}, "how_its_cells_were_made": "The learned potential PET-OMat-S 1.0 cooled 4 melts of about 100 atoms (starting temperature 2400 to 2600 K) at 66 to 71 K/ps, with its pressure corrected to DFT's, to 45% of their starting temperature, and then to 300 K in a few ps. VASP, in r²SCAN at one k-point, with collinear spin from a ferromagnetic start, then relaxed each glass's atoms and volume at 0 K. So fast a quench leaves more disorder than a real glass has, and the composition may really crystallise or unmix.", "cell": "Number 3 of 4. One cell's values scatter about the glass's.", "atoms_in_the_cell": {"B": 16, "Fe": 64, "Si": 20}, "structure": {"method": "A learned potential's quench, relaxed in r²SCAN by VASP.", "cubic_cell_side_angstrom": 10.236, "positions_angstrom": {"B": [[9.11, 5.44, 2.8], [6.39, 0.66, 1.28], [1.4, 6.76, 2.05], [3.12, 0.84, 1.58], [7.97, 7.49, 8.38], [4.17, 7.55, 8.07], [4.67, 0.52, 0.7], [3.0, 4.86, 7.05], [3.19, 8.79, 5.02], [9.25, 9.47, 3.56], [2.96, 8.33, 9.06], [0.94, 1.28, 5.05], [4.59, 3.75, 1.9], [3.83, 2.27, 4.62], [2.58, 1.08, 7.26], [0.15, 4.04, 6.05]], "Fe": [[4.38, 4.26, 5.66], [8.17, 9.36, 7.05], [8.34, 2.86, 5.59], [6.4, 7.04, 9.78], [0.97, 5.2, 3.25], [9.23, 0.63, 5.1], [3.94, 6.82, 10.07], [6.49, 2.94, 1.63], [4.73, 5.6, 7.89], [1.17, 1.27, 0.6], [7.72, 1.48, 3.27], [7.59, 5.36, 1.34], [8.64, 5.66, 9.32], [2.2, 2.89, 5.89], [0.09, 2.1, 6.96], [3.83, 3.14, 8.08], [2.04, 7.49, 3.88], [0.65, 10.05, 6.71], [10.05, 6.08, 6.99], [1.27, 4.18, 7.8], [2.14, 1.56, 3.26], [5.31, 4.52, 10.16], [9.72, 7.6, 2.65], [9.95, 2.98, 9.56], [2.27, 6.67, 8.01], [3.72, 0.89, 9.05], [4.94, 7.82, 3.64], [4.96, 9.09, 9.31], [5.54, 4.88, 3.25], [7.52, 9.44, 9.54], [10.03, 1.05, 2.6], [5.49, 8.8, 1.29], [1.69, 5.44, 5.52], [9.14, 3.38, 1.68], [4.67, 1.72, 2.66], [0.14, 3.02, 4.16], [3.02, 5.24, 1.48], [3.38, 9.33, 7.19], [3.08, 3.69, 3.39], [5.25, 9.34, 5.58], [3.46, 2.71, 0.63], [9.96, 9.5, 0.5], [7.98, 1.7, 7.95], [7.88, 9.38, 1.94], [3.51, 9.67, 3.16], [5.89, 2.78, 4.52], [1.42, 7.6, 0.2], [1.03, 9.59, 4.28], [3.67, 7.08, 6.03], [7.49, 9.01, 4.55], [9.29, 5.38, 4.85], [6.22, 3.26, 7.44], [8.34, 1.32, 0.49], [7.43, 6.59, 3.62], [3.07, 9.39, 0.54], [6.07, 7.99, 7.43], [9.67, 8.1, 5.17], [2.88, 0.53, 5.29], [5.9, 1.78, 9.64], [7.0, 4.8, 5.69], [1.62, 9.82, 8.84], [4.63, 1.62, 6.44], [9.94, 8.16, 8.4], [0.02, 5.55, 1.13]], "Si": [[1.81, 2.23, 8.85], [3.56, 5.82, 4.01], [6.92, 0.92, 5.65], [8.69, 7.53, 0.43], [1.46, 7.88, 6.22], [5.88, 10.05, 3.28], [1.28, 3.35, 1.74], [9.65, 0.42, 8.76], [6.93, 5.56, 7.97], [2.92, 4.77, 9.4], [3.32, 7.64, 1.92], [1.39, 9.42, 2.07], [5.97, 0.22, 7.78], [0.6, 5.76, 9.22], [5.54, 6.5, 1.67], [7.93, 7.05, 6.11], [7.74, 3.98, 3.51], [7.62, 3.52, 9.82], [5.68, 6.55, 5.35], [8.89, 3.99, 7.63]]}}, "density": {"method": "The volume that VASP's r²SCAN gave after the learned potential's quench.", "known_error": "Against 31 measured amorphous metals it was 3% high on average, and its root-mean-square error in a change was 9%.", "g_per_cm3": 6.67}}